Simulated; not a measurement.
{"formula": "Sc5Sn3As", "space_group": "P6_3/mcm", "property": "electric field gradients and quadrupole couplings", "method": {"name": "r²SCAN", "program": "dft", "known_error": "In our tests on 74 crystals, none a known magnet or with a U, 83 quadrupole couplings lay typically 10% from the measured ones, but small ones can be far off, and in four salts with nearly degenerate d orbitals Fe's Mössbauer splittings were mostly 1.6 to 3 times too large."}, "notes": ["The gradients are for atoms at rest. Vzz is the tensor's principal value of largest size. A coupling is the size of eQVzz/h, for the isotope's tabulated quadrupole moment Q (Stone, IAEA, INDC(NDS)-0833, 2021). A site's number counts its element's sites in the structure's order.", "Spin–orbit coupling is left out, which can move the gradients at and beside Sn. In our tests it moved some heavy elements' by next to nothing, and Bi's in Bi₂Se₃ by over half.", "The gradients are those of the magnetic state, whose order, uneven filling of the orbitals or slight distortion can give a site a gradient or an asymmetry that the structure's symmetry forbids. Where it makes a site's atoms differ, the largest is given. An NQR line leaves out the hyperfine field of that order, which would split it."], "caution": "Some of these results are doubtful; see the notes after them.", "structure": {"cell": {"a": 8.635, "c": 6.212}, "sites": [["Sc", "4d", "1/3", "2/3", 0], ["Sc", "6g", 0.2492, 0, 0.25], ["Sn", "6g", 0.6018, 0, 0.25], ["As", "2b", 0, 0, 0]], "relaxed_in": "r²SCAN", "starting_structure": "a guess, made by putting other elements into another crystal's structure, and relaxing or resizing it with learned potentials"}, "values": {"sites": {"Sc1": {"Vzz_1e21_V_per_m2": -1.76, "asymmetry": 0.0, "isotope": "45Sc", "quadrupole_coupling_size_MHz": 9.35, "highest_NQR_line_MHz": 2.0}, "Sc2": {"Vzz_1e21_V_per_m2": -2.23, "asymmetry": 0.17, "isotope": "45Sc", "quadrupole_coupling_size_MHz": 11.9, "highest_NQR_line_MHz": 2.54}, "Sn": {"Vzz_1e21_V_per_m2": 12.0, "asymmetry": 0.41}, "As": {"Vzz_1e21_V_per_m2": 8.45, "asymmetry": 0.0, "Vzz_axis": "along c", "isotope": "75As", "quadrupole_coupling_size_MHz": 63.5, "highest_NQR_line_MHz": 31.8}}}, "ground_state": {"method": "r²SCAN", "program": "dft", "energy_above_hull_meV_per_atom": 0, "magnetic_order": "antiferromagnetic"}, "notes_on_the_results": {"notes": ["By Löwdin's projections, As's p orbital along the axis of Vzz holds 1.21 electrons, and the two across it 1.36 each on average. These counts move charge from anions to cations, so they compare only between sites with like neighbours, and to about 0.03 electron. In our tests an imbalance of under 0.2 electron followed the gradient poorly.", "At Sc1, Sc2 and Sn, a coarser mesh of k-points may change the gradient by up to a quarter, or by 0.04 × 10²¹ V/m² where it is small.", "The remaining notes are on the crystal's structure and ground state.", "Only some starts reach its moments, and DFT often gives such a metal moments that the real one lacks, so this one's may not be real."]}, "run_times": {"this_property": ["r²SCAN single point with electric field gradients, 2 runs (18 atoms, spin-polarised): 2.0 min (288 k-points) and 2.4 min (640 k-points) on 16 vCPUs (AMD EPYC).", "r²SCAN single point (18 atoms, 288 k-points, spin-polarised): 96 s on 16 vCPUs (AMD EPYC).", "Together these used 96 vCPU-minutes."]}}